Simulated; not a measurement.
{"formula": "Ag13In5", "space_group": "Pm", "property": "electric field gradients and quadrupole couplings", "method": {"name": "r²SCAN", "program": "dft", "known_error": "In our tests on 74 crystals, 83 quadrupole couplings of various elements lay typically 10% from the measured ones, and within 25% four times in five, though small ones can be far off."}, "notes": ["The gradients are for atoms at rest. Vzz is the tensor's principal value of largest size. A coupling is the size of eQVzz/h, for the isotope's tabulated quadrupole moment Q (Stone, IAEA, INDC(NDS)-0833, 2021). A site's number counts its element's sites in the structure's order.", "Spin–orbit coupling is left out, which can move the gradients at and beside In. In our tests it moved some heavy elements' by next to nothing, and Bi's in Bi₂Se₃ by over half."], "caution": "Some of these results are doubtful; see the notes after them.", "values": {"sites": {"Ag1": {"Vzz_1e21_V_per_m2": null}, "Ag2": {"Vzz_1e21_V_per_m2": 1.15, "asymmetry": 0.65}, "Ag3": {"Vzz_1e21_V_per_m2": null}, "Ag4": {"Vzz_1e21_V_per_m2": null}, "Ag5": {"Vzz_1e21_V_per_m2": 0.81, "asymmetry": 0.4}, "Ag6": {"Vzz_1e21_V_per_m2": null}, "Ag7": {"Vzz_1e21_V_per_m2": 2.14, "asymmetry": 0.24}, "Ag8": {"Vzz_1e21_V_per_m2": -1.57, "asymmetry": 0.58}, "Ag9": {"Vzz_1e21_V_per_m2": -1.75, "asymmetry": 0.25}, "Ag10": {"Vzz_1e21_V_per_m2": -1.6, "asymmetry": 0.37}, "Ag11": {"Vzz_1e21_V_per_m2": -1.63, "asymmetry": 0.35}, "Ag12": {"Vzz_1e21_V_per_m2": -1.24, "asymmetry": 0.57}, "Ag13": {"Vzz_1e21_V_per_m2": -1.56, "asymmetry": 0.6}, "In1": {"Vzz_1e21_V_per_m2": 6.01, "asymmetry": 0.03, "Vzz_axis": "along b (towards a neighbouring In)", "isotope": "115In", "quadrupole_coupling_size_MHz": 112, "highest_NQR_line_MHz": 18.7}, "In2": {"Vzz_1e21_V_per_m2": 6.56, "asymmetry": 0.26, "Vzz_axis": "along b (towards a neighbouring In)", "isotope": "115In", "quadrupole_coupling_size_MHz": 123, "highest_NQR_line_MHz": 20.3}, "In3": {"Vzz_1e21_V_per_m2": 6.2, "asymmetry": 0.22, "Vzz_axis": "along b (towards a neighbouring In)", "isotope": "115In", "quadrupole_coupling_size_MHz": 116, "highest_NQR_line_MHz": 19.2}, "In4": {"Vzz_1e21_V_per_m2": 5.66, "asymmetry": 0.35, "Vzz_axis": "along b (towards a neighbouring In)", "isotope": "115In", "quadrupole_coupling_size_MHz": 106, "highest_NQR_line_MHz": 17.4}, "In5": {"Vzz_1e21_V_per_m2": 5.53, "asymmetry": 0.31, "Vzz_axis": "along b (towards a neighbouring In)", "isotope": "115In", "quadrupole_coupling_size_MHz": 103, "highest_NQR_line_MHz": 17.1}}}, "structure": {"cell": {"a": 8.076, "b": 2.977, "c": 14.042, "beta": 90.07}, "sites": [["Ag", "1a", 0, 0, 0], ["Ag", "1a", 0.001, 0, 0.6905], ["Ag", "1a", 0.0433, 0, 0.3499], ["Ag", "1a", 0.5021, 0, 0.1935], ["Ag", "1a", 0.5097, 0, 0.4992], ["Ag", "1a", 0.5412, 0, 0.8452], ["Ag", "1a", 0.8511, 0, 0.5131], ["Ag", "1b", 0.1623, 0.5, 0.5266], ["Ag", "1b", 0.1695, 0.5, 0.1668], ["Ag", "1b", 0.2108, 0.5, 0.8451], ["Ag", "1b", 0.6696, 0.5, 0.0273], ["Ag", "1b", 0.6728, 0.5, 0.6611], ["Ag", "1b", 0.7153, 0.5, 0.3508], ["In", "1a", 0.3486, 0, 0.0128], ["In", "1a", 0.3498, 0, 0.6766], ["In", "1a", 0.85, 0, 0.1828], ["In", "1b", 0.3515, 0.5, 0.3487], ["In", "1b", 0.8485, 0.5, 0.8439]], "relaxed_in": "r²SCAN", "starting_structure": "a guess, made by putting other elements into another crystal's structure, and relaxing or resizing it with learned potentials"}, "ground_state": {"method": "r²SCAN", "program": "dft", "energy_above_hull_meV_per_atom": 39, "magnetic_order": "none"}, "notes_on_the_results": {"notes": ["In 10²¹ V/m², Vzz comes out as +0.48 (asymmetry 0.16) at Ag1, +0.7 (asymmetry 0.92) at Ag3, +0.75 (asymmetry 0.06) at Ag4 and +1.1 (asymmetry 0.19) at Ag6. That isn't given as a value, since it changes much with the k-points.", "At In1, a coarser mesh of k-points changes the gradient by 8%.", "At In3, a coarser mesh of k-points changes the gradient by 10%.", "At In5, a coarser mesh of k-points changes the gradient by 8%.", "By Löwdin's projections, In1's p orbital along the axis of Vzz holds 0.75 electrons, and the two across it 0.95 each on average; In2's p orbital along the axis of Vzz holds 0.74 electrons, and the two across it 0.94 each on average; In3's p orbital along the axis of Vzz holds 0.74 electrons, and the two across it 0.95 each on average. These counts move charge from anions to cations, so they compare only between sites with like neighbours, and to about 0.03 electron. In our tests such counts followed large changes of a gradient, but not always those of about 10%.", "At Ag2, Ag5, Ag7, Ag8, Ag9, Ag10, Ag11, Ag12 and Ag13, a coarser mesh of k-points may change the gradient by up to a quarter, or by 0.04 × 10²¹ V/m² where it is small.", "Where the asymmetry is near 1, Vzz's sign and axis say little.", "The remaining notes are on the crystal's structure and ground state.", "The crystal's relaxation began in space group P1 with 18 atoms in the primitive cell, and ended within 0.03 Å of the higher symmetry of space group Pm."]}, "run_times": {"this_property": ["r²SCAN single point with electric field gradients, 2 runs (18 atoms): 87 s (252 k-points) and 2.9 min (528 k-points) on 16 vCPUs (Intel Xeon).", "r²SCAN single point (18 atoms, 252 k-points): 1.9 min on 16 vCPUs (Intel Xeon).", "Together these used 1.7 vCPU-hours."]}}